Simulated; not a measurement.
{"material": "amorphous Sb₄₃Si₁₉Se₂₈Te₁₀", "nominal_atomic_percent": {"Sb": 43.0, "Se": 28.0, "Si": 19.0, "Te": 10.0}, "how_its_cells_were_made": "A learned potential (a NEP) cooled 6 melts of about 100 atoms (starting temperature 1200 K) at 0.7 K/ps, under 0.3 GPa, and another, PET-MAD, annealed them. VASP, in r²SCAN+rVV10 without spin, then relaxed each glass's atoms and volume at 0 K. The melts were cooled under a load, which was chosen to bring six trial glasses near their measured densities. So fast a quench leaves more disorder than a real glass has, and the composition may really crystallise or unmix.", "cells": 6, "density": {"method": "The volume that VASP's r²SCAN+rVV10 gave after the learned potential's quench.", "known_error": "It was about 4% under the measured density in 32 chalcogenide glasses and films.", "g_per_cm3": 4.93}, "thermal_conductivity": {"method": "Calculated by the harmonic theory of Allen and Feldman, in r²SCAN+rVV10 without spin, by our plane-wave PAW DFT code. That relaxed each cell's atoms again at its volume, to 0.003 eV/Å, and found its force constants by perturbation theory, at 300 eV and Γ. They were interpolated to 4×4×4 wavevectors, with the long-ranged forces of the Born charges. Those forces are left out in cells 1, 2, 4 and 5, and the levels there are smeared by 0.05 eV. A mode's diffusivity sums its couplings to the others by the heat flux, and we gave that sum's delta function a Gaussian's standard deviation of 0.39 to 0.4 meV, which is four spacings of the lower half of the modes. The modes have Bose–Einstein statistics, and the structure is frozen at every temperature. Anharmonicity, the long free paths of sound waves, any electrons' heat and a film's interfaces are left out.", "known_error": "It usually reads low, and it failed its check on changes. For about 35 chalcogenide glasses and films at room temperature, it gave a median of about 0.75 of the measured value, and 0.6 to 1.15 for eight in ten. Most bulk selenides read about 0.7, as did Ge₂Sb₂Te₅, the best-measured film, while one laboratory's films and two Te-rich glasses mostly read high. It followed the changes among bulk Ge–Ga–Se glasses, but among like tellurides it did worse than assuming none. Other temperatures are unchecked, and many such glasses soften or crystallise below 600 K.", "numerical_tests": "In tests on about ten chalcogenide cells, another k-point moved the value at 300 K by up to 4%, and the recommended 500 eV by about 1% at most. Leaving out the Born charges' forces lowered it by 2 to 6%. VASP's force constants, with our own sum, gave 7% more in one cell. Twice the atoms moved GeSe₂'s by −1 ± 3%.", "cautions": ["Some of these results are doubtful; see the notes after them."], "at_300_k_w_per_m_k": 0.135, "its_standard_error_over_the_cells": 0.005, "by_cell_at_300_k_w_per_m_k": {"1": 0.154, "2": 0.127, "3": 0.139, "4": 0.123, "5": 0.139, "6": 0.128}, "thermal_diffusivity_at_300_k_mm2_per_s": 0.108, "by_temperature_w_per_m_k": {"100 K": 0.125, "150 K": 0.13, "200 K": 0.133, "250 K": 0.134, "300 K": 0.135, "400 K": 0.136, "500 K": 0.136, "600 K": 0.136}, "notes_on_the_results": {"cautions": ["In cell 1, some interpolated modes away from Γ are imaginary, and are left out.", "Cell 5: Its response to a field was very uneven, or off by over 10% by the program's estimate, so it was run again without the field."]}}, "minimum_thermal_conductivity": {"method": "Cahill and Pohl's formula, for comparison, with the speeds of sound from Voigt's averages of VASP's r²SCAN+rVV10 elastic constants. For those a learned potential proposed how the ions follow a strain.", "known_error": "It reads high. For about 35 chalcogenides, the value at 300 K was a median 1.3 times the measured one, and 1.1 to 2.1 for eight in ten. Such cells' Young's moduli average about 14% under the measured ones, so the speeds are probably a little low.", "longitudinal_and_transverse_speeds_km_per_s": [2.51, 1.42], "at_300_k_w_per_m_k": 0.3, "at_high_temperature_w_per_m_k": 0.3}, "thermodynamics": {"method": "Our harmonic sums over the same r²SCAN+rVV10 modes of our DFT code, at constant volume.", "known_error": "They weren't checked against measurements. They leave out anharmonicity, expansion, the glass transition and the configurational entropy.", "heat_capacity_j_per_g_k": {"100 K": 0.187, "150 K": 0.218, "200 K": 0.236, "250 K": 0.246, "300 K": 0.252, "400 K": 0.259, "500 K": 0.263, "600 K": 0.265}, "vibrational_entropy_at_300_k_j_per_k_and_mole_of_atoms": 41.3, "zero_point_energy_mev_per_atom": 28.5}, "vibrations": {"method": "Our sums over the same harmonic r²SCAN+rVV10 modes and Allen–Feldman diffusivities of our DFT code, with the cells pooled. A participation ratio is 1 where all atoms share a mode's energy equally.", "known_error": "They weren't checked against measurements. In four cells of various glasses, VASP's wavenumbers agreed within about 5 cm⁻¹ (root mean square). So small a cell describes the lowest band poorly, and overstates a localised mode's participation ratio.", "columns": ["per cent of the modes", "their mean diffusivity in mm²/s", "per cent of the conductivity at 300 K", "their mean participation ratio at Γ", "per cent of the infrared intensity at Γ, by the Born charges of cells 3 and 6"], "by_wavenumber_per_cm": {"0 to 50": [16.6, 0.301, 49.2, 0.41, 2.9], "50 to 100": [26.9, 0.14, 36.9, 0.39, 9.8], "100 to 150": [18.3, 0.05, 8.8, 0.23, 16.1], "150 to 200": [16.3, 0.025, 3.9, 0.15, 9.1], "200 to 250": [4.1, 0.006, 0.2, 0.06, 3.0], "250 to 300": [1.3, 0.003, 0.0, 0.05, 4.4], "300 to 350": [3.9, 0.005, 0.2, 0.04, 6.3], "350 to 400": [5.1, 0.011, 0.4, 0.05, 29.9], "400 to 450": [4.5, 0.012, 0.4, 0.05, 14.0], "450 to 500": [2.8, 0.004, 0.1, 0.04, 3.9], "500 to 550": [0.2, 0.0, 0.0, 0.03, 0.7]}}, "run_times": ["r²SCAN+rVV10 relaxation, perturbation theory and Allen–Feldman sums in our DFT code, 4 runs (99 to 101 atoms): 797 to 1,002 s each on 16 vCPUs (AMD EPYC).", "r²SCAN+rVV10 relaxation, perturbation theory with a field and Allen–Feldman sums in our DFT code, 3 runs (99 to 101 atoms): 961 to 1,123 s each on 16 vCPUs (AMD EPYC)."]}